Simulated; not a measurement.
{"formula": "Sr4CuTi3O12", "space_group": "Im-3m", "property": "plasma frequency and Fermi velocity", "method": {"name": "r²SCAN", "program": "The DFT code and BoltzTraP2 26.3.1", "known_error": "In our tests on 28 metals, its plasma frequencies missed the measured ones by 13% in the median and were mostly too high, most of all in the magnets Fe and FeSn, at 1.7 and 2.6 times the measured."}, "notes": ["BoltzTraP2 interpolated the bands from 104 irreducible k-points. The sums over the Fermi surface are at 300 K, without spin–orbit coupling. The plasma frequency is Drude's, unscreened. All electrons are taken to have one mean free path λ, which isn't calculated. Correlations that make electrons heavier are left out.", "These are the figures of the magnetic order that is given, and can change much with that order.", "The remaining notes are on the crystal's structure and ground state.", "Without a U, r²SCAN can turn an insulating oxide or halide with moments into a metal.", "r²SCAN can give a metal moments that are too large, or that the real one lacks, and can choose the wrong order."], "caution": "The crystal's structure or ground state is in some doubt; see the notes after the results.", "structure": {"cell": {"a": 7.778}, "sites": [["Sr", "8c", 0.25, 0.25, 0.25], ["Cu", "2a", 0, 0, 0], ["Ti", "6b", 0, 0.5, 0.5], ["O", "12d", 0.25, 0, 0.5], ["O", "12e", 0.2504, 0, 0]], "relaxed_in": "r²SCAN", "starting_structure": "a calculated one from the Alexandria database"}, "values": {"plasma_frequency_eV": 1.93, "rms_fermi_velocity_1e5_m_per_s": 2.36, "resistivity_times_mean_free_path_1e-16_ohm_m2": 38.0, "spin_polarisation_of_current_percent": 65}, "ground_state": {"method": "r²SCAN", "program": "dft", "energy_above_hull_meV_per_atom": 56, "magnetic_order": "ferromagnetic", "kind_of_order_is_decided_in_this_method": false}, "notes_on_the_results": {"notes": ["The mean plasma frequency is 1.76 eV for the majority spin and 0.81 eV for the minority spin, which add in squares. In these sums the two spins have 0.13 and 0.17 states per eV and atom, with root-mean-square velocities of 3.23 and 1.31 × 10⁵ m/s. With one relaxation time, the current's spin polarisation is 65%, in favour of the majority spin.", "The remaining notes are on the crystal's structure and ground state.", "The magnetic order is undecided, since the lowest states are too close to rank with confidence.", "The ground state's Fermi level lies about 1.5 eV below a gap of about 1.4 eV, with 3 holes between them for every 20 atoms."]}, "run_times": {"this_property": ["r²SCAN single point with band energies, 5 runs (20 atoms, 8×8×8 k-mesh, spin-polarised): from 14 s (bands at 47 k-points) to 75 s (bands at 320 k-points) on 16 vCPUs, summing to 2.9 min.", "BoltzTraP2, band interpolation and Boltzmann transport, 3 runs (20 atoms, 14 bands): from 4 s (20 irreducible k-points) to 4 s (104 irreducible k-points) on 4 vCPUs (Intel Xeon), summing to 12 s.", "Together these used 47 vCPU-minutes."]}}